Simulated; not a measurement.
{"formula": "TiNi6Zn", "space_group": "P4/mmm", "property": "optical response and colour of a metal", "method": {"name": "r²SCAN", "program": "dft", "known_error": "In our tests on 21 metals, its reflectance near 633 nm missed the measured one by 4 percentage points in the median, but by 19 to 28 in copper, TiN and AuAl₂, and in an earlier test by 38 in VN."}, "notes": ["The spectrum is that of independent particles, without local fields or spin–orbit coupling. The free electrons' damping isn't calculated, but taken as 0.1 eV. The transitions between bands are smeared by 0.1 eV, and their lifetimes, which would smooth peaks and dips, are left out.", "A reflectance is a flat surface's at normal incidence, and the colour is that of its mirror reflection in daylight. They and ε are means over polarisations. The film is free-standing and has that mean ε, and the sunlight is AM1.5G. The sphere is far smaller than the wavelength, and a value for a range is a mean over photon energy.", "These are the figures of the magnetic order that is given, and can change much with that order. The plasma energy and colour can be far off if the moments are false.", "The lowest plasmon is taken as the first energy at which ε₁ rises through zero with an ε₂ under 2, or under 5 if that zero is sharp. The strongest peak of energy loss can lie far higher. Over 8 eV ε₁ often grazes zero, so the plasmon can be many eV wide, and another zero could have counted. Its energy hasn't been tested against measurement."], "caution": "The crystal's structure or ground state is in some doubt; see the notes after the results.", "values": {"unscreened_plasma_energy_of_free_electrons_eV": 3.7, "least_unscreened_plasma_energy_over_polarisations_eV": 3.65, "polarisation_of_plasmon_and_onset": "none, as they are those of the mean ε", "lowest_plasmon_eV": 12.12, "interband_onset_eV": null, "reflectance_percent": {"450 nm": 68, "550 nm": 68, "633 nm": 67, "650 nm": 67}, "permittivity_at_633_nm": {"ε1": -7.1, "ε2": 38}, "interband_ε2": {"0.5 eV": 28, "0.75 eV": 49, "1 eV": 46, "1.25 eV": 52, "1.5 eV": 57, "2 eV": 37, "3 eV": 15, "5 eV": 7.2}, "plasmonic_quality_−ε1/ε2_at_633_nm": 0.19, "colour_CIELAB": {"L*": 86, "a*": -1, "b*": 1, "C*": 2}, "sunlight_absorbed_by_an_opaque_piece_percent": 34, "daylight_through_a_10_nm_film_percent": 12, "width_of_hyperbolic_range_eV": 0.0, "absorption_of_a_small_sphere_in_water_um2_per_um3": {"400 to 700 nm": 10, "700 to 1350 nm": 2.5}, "mean_interband_ε2_from_800_to_2500_nm": 48}, "structure": {"cell": {"a": 5.038, "c": 3.528}, "sites": [["Ti", "1a", 0, 0, 0], ["Ni", "2f", 0, 0.5, 0], ["Ni", "4k", 0.2502, 0.2502, 0.5], ["Zn", "1c", 0.5, 0.5, 0]], "relaxed_in": "r²SCAN", "starting_structure": "a calculated one from the Alexandria database"}, "ground_state": {"method": "r²SCAN", "program": "dft", "energy_above_hull_meV_per_atom": 5, "magnetic_order": "ferrimagnetic"}, "notes_on_the_results": {"notes": ["The free electrons' plasma energy is 3.70 eV (3.6 across c and 3.8 along c). The mean ε₁ first rises through zero at 0.46 eV, but with an ε₂ of 38 that is too damped to count as a plasmon. The lowest zero that is sharp, or has little loss, is the plasmon at 12.12 eV.", "Up to 8 eV, the mean ε₂ of the transitions between bands has a local peak of 57 at 1.4 eV. It is already over 1 at 0.3 eV, the lowest energy that is looked at, so no onset is given. A clear window, in which it stays under 1 just above the plasmon, is looked for only where the plasmon lies under 5 eV.", "At 633 nm, depending on the polarisation, it reflects 68% across c and 63% along c, a contrast of 5 points.", "The absorption of a small sphere of it in water has no strong, clear peak between 0.5 and 5 eV, but rises to 74 μm² per μm³ by 5 eV. The sphere's plasmon needs ε₁ near −3.5 and a small ε₂.", "The remaining notes are on the crystal's structure and ground state.", "DFT often gives a metal weak moments that the real one lacks, so this one's may not be real."]}, "run_times": {"this_property": ["r²SCAN single point with independent-particle optics (8 atoms, 980 k-points, 65 empty bands, k·p interpolation between the k-points, spin-polarised): 25 min on 4 vCPUs (AMD EPYC)."]}}